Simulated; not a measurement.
{"formula": "CrNiSi", "space_group": "Pnma", "property": "plasma frequency and Fermi velocity", "method": {"name": "r²SCAN", "program": "The DFT code and BoltzTraP2 26.3.1", "known_error": "In our tests on 28 metals, its plasma frequencies missed the measured ones by 13% in the median and were mostly too high, most of all in the magnets Fe and FeSn, at 1.7 and 2.6 times the measured."}, "notes": ["BoltzTraP2 interpolated the bands from 1443 irreducible k-points. The sums over the Fermi surface are at 300 K, without spin–orbit coupling. The plasma frequency is Drude's, unscreened. All electrons are taken to have one mean free path λ, which isn't calculated. Correlations that make electrons heavier are left out.", "These are the figures of the magnetic order that is given, and can change much with that order.", "The remaining notes are on the crystal's structure and ground state.", "r²SCAN can give a metal moments that are too large, or that the real one lacks, and can choose the wrong order.", "r²SCAN's large moments on Cr made several metals' volumes over 5% too large in our tests."], "caution": "The crystal's structure or ground state is in some doubt; see the notes after the results.", "structure": {"cell": {"a": 5.879, "b": 3.684, "c": 6.808}, "sites": [["Cr", "4c", 0.0178, 0.25, 0.1774], ["Ni", "4c", 0.1541, 0.25, 0.5624], ["Si", "4c", 0.2741, 0.25, 0.8769]], "relaxed_in": "r²SCAN", "starting_structure": "a calculated one from the Materials Project"}, "values": {"plasma_frequency_eV": 1.88, "rms_fermi_velocity_1e5_m_per_s": 1.92, "resistivity_times_mean_free_path_1e-16_ohm_m2": 30.1, "lowest_plasma_frequency_eV": 1.29, "highest_plasma_frequency_eV": 2.69, "resistivity_times_mean_free_path_along_best_axis_1e-16_ohm_m2": 15.4, "resistivity_times_mean_free_path_along_worst_axis_1e-16_ohm_m2": 63.3}, "ground_state": {"method": "r²SCAN", "program": "dft", "energy_above_hull_meV_per_atom": 0, "magnetic_order": "antiferromagnetic"}, "notes_on_the_results": {"notes": ["The plasma frequency is 2.69 eV along b, 1.30 along a and 1.29 along c, with a root mean square of 1.88.", "The resistivity times λ is 15.4 × 10⁻¹⁶ Ω m² along b, 52.6 along a and 63.3 along c, with a harmonic mean of 30.1.", "The remaining notes are on the crystal's structure and ground state.", "In its magnetic order, a distortion shifts atoms by up to 0.02 Å, which is averaged out in the structure that is given."]}, "run_times": {"this_property": ["r²SCAN single point with band energies, 15 runs (24 atoms, 294 k-points, spin-polarised): from 51 s (bands at 72 k-points) to 2.1 min (bands at 289 k-points) on 16 vCPUs (AMD EPYC), summing to 24 min.", "BoltzTraP2, band interpolation and Boltzmann transport, 4 runs (24 atoms, 20 bands): from 3 s (72 irreducible k-points) to 11 s (1,443 irreducible k-points) on 4 vCPUs (Intel Xeon), summing to 23 s.", "Together these used 6.5 vCPU-hours."]}}